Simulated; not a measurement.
{"formula": "ErAgPb", "space_group": "P-62m", "property": "surface energy and work function", "of": {"face": "(1 0 -1 0)", "termination": "half a plane of ErAgPb, with Ag at 1.60 Å beneath it as cut"}, "method": {"name": "r²SCAN on a slab", "program": "our DFT code", "known_error": "In our r²SCAN tests, work functions were 0.2 eV too low on average and up to 0.7 (37 faces of 16 crystals), and five elements' mean surface energies within 21% of measurement; compounds' are untested."}, "notes": ["The surface stress is rough: in our test on one face of a metal, it went from 0.8 to 1.9 N/m with the mesh and the thickness.", "The cut leaves half of one plane on each side, and a face that ends in a whole plane can have very different values.", "The cut breaks 14.9 Er–Ag (3.31 to 3.56 Å), 12.0 Ag–Pb (2.86 to 2.90 Å), 9.0 Er–Pb (3.16 to 3.18 Å), 6.0 Ag–Ag (3.19 Å) and 6.0 Er–Er (3.85 Å) bonds per nm², for the two new faces together.", "The slab is bare and stoichiometric. A learned potential (PET-OMat) chose its cut and starting positions, from which r²SCAN relaxed it, with its middle held. A reconstruction may have been missed, and no other thickness was tried.", "The values leave out spin–orbit coupling.", "The remaining notes are on the crystal's structure and ground state.", "A real form can lie above another if it is made at high pressure or temperature. DFT can also misrank two forms, as r²SCAN puts rutile above anatase, and hcp Co above bcc.", "Er is calculated as trivalent, with its 4f electrons held in the core, so their moment and levels are left out. Its PAW file is pslibrary's, regenerated with an added f projector that was set by agreement with VASP.", "The ground state's values with spin–orbit coupling are our DFT code's without it, plus the changes that VASP finds in r²SCAN, since our DFT code can't add it with our PAW files that hold 4f electrons in the core."], "caution": "The crystal's structure or ground state is in some doubt; see the notes after the results.", "values": {"surface_energy_J_per_m2": 1.06, "work_function_eV": 3.71, "tensile_surface_stress_averaged_over_directions_N_per_m": 0.4, "outer_atoms_move_out_from_slab_middle_A": {"Er": -0.24, "Ag": -0.4, "Pb": 0.46}}, "structure": {"cell": {"a": 7.456, "c": 4.486}, "sites": [["Er", "3f", 0.4267, 0, 0], ["Ag", "3g", 0.7527, 0, 0.5], ["Pb", "1a", 0, 0, 0], ["Pb", "2d", "1/3", "2/3", 0.5]], "relaxed_in": "r²SCAN", "starting_structure": "a calculated one from the Materials Project", "slab": {"atoms": 36, "thickness_A": 12.9, "surface_cell": {"a": 7.46, "b": 8.97, "gamma": 90.0}}}, "ground_state": {"method": "r²SCAN", "program": "our DFT code", "energy_above_hull_meV_per_atom": 23, "magnetic_order_without_4f_moments": "none"}, "notes_on_the_results": {"notes": ["Another cut of this face gives 1.09 J/m², as the mean of its two sides.", "Another cut of this face gives 1.1 J/m², as the mean of its two sides.", "The remaining notes are on the crystal's structure and ground state.", "The crystal lies 23 meV per atom above another structure of this formula, one built by analogy with a form of HoAgPb, in space group P6_3mc."]}, "run_times": {"this_property": ["The learned potential PET-OMat, first guess at the structure, which DFT may not use (9 atoms): 10 s on 4 vCPUs (Intel Xeon).", "The learned potential PET-OMat, screening and relaxations of candidate slabs, 3 runs (at most 112 atoms): from 41 s (1 face) to 5.2 min (11 faces) on 16 vCPUs (AMD EPYC), summing to 7.3 min.", "Our DFT code, r²SCAN relaxation in a fixed cell, 6 runs (cell with vacuum): from 24 s (27 atoms, 25 k-points, 4 steps) to 22 min (72 atoms, 15 k-points, 13 steps) on 16 vCPUs (Intel Xeon), summing to 28 min.", "Our DFT code, r²SCAN single point, 8 runs: from 48 s (18 atoms, 616 k-points) to 9.3 min (72 atoms, 28 k-points, cell with vacuum) on 16 vCPUs, summing to 21 min.", "Our DFT code, r²SCAN single point, 3 runs (9 atoms): from 65 s (960 k-points) to 4.6 min (1,127 k-points) on 4 vCPUs (Intel Xeon), summing to 9.7 min.", "Together these used 16 vCPU-hours.", "These runs were for 6 cuts of its faces together."]}}